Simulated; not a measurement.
{"formula": "Na3BP2", "space_group": "P2_1/c", "property": "point defect", "of": {"defect": "Ni on Na's site", "site": ["Na", "4e", 0.2628, 0.7144, 0.1823]}, "method": {"name": "HSE06 supercell at one k-point, with the atoms held where r²SCAN left them after a search in PBEsol, and corrected for its size", "program": "VASP 6.6.1, with our DFT code for the band gap and the permittivities, and pydefect 0.10.1 for the correction", "known_error": "Twelve levels of V to Ni in five semiconductors, none an oxide or halide, lay 0.2 eV too near the valence band on average and up to 0.75."}, "notes": ["VASP then ran HSE06 on five of the defect's structures and on the perfect cell, with the atoms held. Those are the states that were stable in r²SCAN or might become so, with any other spin that lay lowest in PBEsol but that neither of the two could hold, and the hybrid hasn't tested any other charge. The valence-band top is the perfect cell's highest level, moved by r²SCAN's step from its k-point to the true top, and the gap of 2.6 eV is HSE06's by our DFT code.", "Where Ni has a partly filled d or f shell, its levels are less sure, since its structures and spins come from semilocal functionals, and a hybrid too can misplace such a shell.", "Only the nearest neighbours are listed, so longer bonds may be left out.", "The remaining notes are on the crystal's structure and ground state.", "The gap in r²SCAN is typically 20 to 30% too narrow, by our tests."], "caution": "Some of these results are doubtful; see the notes after them.", "structure": {"cell": {"a": 6.97, "b": 9.227, "c": 9.112, "beta": 110.91}, "sites": [["Na", "4e", 0.2226, 0.0258, 0.3898], ["Na", "4e", 0.2417, 0.0676, 0.9761], ["Na", "4e", 0.2628, 0.7144, 0.1823], ["B", "4e", 0.226, 0.1715, 0.6821], ["P", "4e", 0.002, 0.7241, 0.3644], ["P", "4e", 0.4475, 0.0605, 0.732]], "relaxed_in": "r²SCAN", "starting_structure": "a measured one from the Crystallography Open Database"}, "values": {"host_band_gap_eV": 2.61, "stable_charges": [1, 0, -1], "transition_levels": [{"charges": "+1/0", "above_valence_band_eV": 0.67, "below_conduction_band_eV": 1.94}, {"charges": "0/-1", "above_valence_band_eV": 2.24, "below_conduction_band_eV": 0.37}]}, "ground_state": {"method": "r²SCAN", "program": "our DFT code", "energy_above_hull_meV_per_atom": 6, "magnetic_order": "none"}, "notes_on_the_results": {"notes": ["Charges from +3 to −3 were calculated, in a supercell of 72 atoms whose images lie 11.6 Å apart. There, at one mean-value k-point, away from Γ, VASP relaxed 38 defect structures with PBEsol, and then, with r²SCAN, the best at each charge that the defect held. A relaxation stops, often at its first step in the second functional, once it is predicted to gain under 4 meV more in the first or 8 meV in the second, and that gain is counted. One that runs out of steps may have up to 50 meV left. The size correction (after Kumagai and Oba) uses a static permittivity of 7.0 to 12.3 by axis. Of three sites it is on the one that is lowest at a charge of +1, by 0.23 and 0.42 eV in PBEsol. Its other charges were started only there, and on another site its levels may differ.", "As the Fermi level rises through the gap, the defect's charge goes from +1 to 0, then −1. (+1/0) lies 0.67 eV above the valence-band top and 1.94 eV below the conduction-band bottom. (0/−1) lies 2.24 eV above the valence-band top and 0.37 eV below the conduction-band bottom.", "Counting from the valence-band top, the study from r²SCAN's energies, in the same gap, has (+1/0) at 0.79 eV; (0/−1) at 1.62 eV.", "At a charge of +1, with two unpaired electrons and 87% of the atoms' spin on one Ni, it has 4 P at 2.38 Å and 1 Na at 3.59 Å, where Na had 4 P at 2.81 to 2.87 Å and 1 Na at 3.40 Å. At a charge of 0, with one unpaired electron and 97% of the atoms' spin on one Ni, it has 4 P at 2.40 to 2.46 Å and 1 Na at 3.47 Å, where Na had 4 P at 2.81 to 2.87 Å and 1 Na at 3.40 Å. At a charge of −1, it has 4 P at 2.32 to 2.40 Å and 1 Na at 3.48 Å, where Na had 4 P at 2.81 to 2.87 Å and 1 Na at 3.40 Å.", "HSE06 often makes so wide a gap too narrow, by a few tenths of an eV or, in the widest, by over 2 eV, so levels may lie further from one edge or both than is given, and one just inside the true gap may be missed.", "The remaining notes are on the crystal's structure and ground state.", "An estimate puts this formula's other structure higher. It rests on a stored DFT result in our DFT code's r²SCAN+rVV10, shifted by a fit to the scale of our DFT code's r²SCAN. Only the shift depends on a structure that a learned potential relaxed."]}, "run_times": {"this_property": ["Our DFT code, r²SCAN single point (24 atoms, 20 k-points): 23 s on 4 vCPUs (AMD EPYC 7R43).", "Our DFT code, HSE06 single point with band energies (24 atoms, 20 k-points, bands at 4 k-points): 3.0 min on 32 vCPUs (Intel Xeon).", "Our DFT code, r²SCAN single point with band energies (24 atoms, 40 k-points, bands at 4 k-points): 9 s on 16 vCPUs (AMD EPYC).", "Our DFT code, r²SCAN DFPT Γ-point phonons, permittivity and Born charges with their ground state (24 atoms, 24 k-points, further k-points of its own for the field's response): 60 s on 16 vCPUs (AMD EPYC).", "pydefect, finite-size charge corrections, 46 runs: 2 to 3 s each on 4 vCPUs (AMD EPYC), summing to 1.7 min.", "Its runs, timed or not, include those on the perfect crystal, and the semilocal search for the defect's structures."]}}